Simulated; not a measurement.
{"formula": "C5H12CuN2O4", "space_group": "P-1", "property": "magnetic ground state among collinear orders", "method": {"name": "r²SCAN+rVV10", "program": "dft", "known_error": "On insulators without a U in our tests, it told rightly whether a magnet has a net moment or is an antiferromagnet in 124 of 135, missed measured ordered moments by 0.4 μB on average, and gave an order to 9 of 22 that really have none. Its competing phases and elements may have used any of our builds. Put on one zero, their energies agreed within 0.13 meV per atom in nine of ten, but about one magnetic run in fifty ended in another state."}, "notes": ["The moments are spins alone, and a site's is that within a sphere whose radius is about 0.4 of its atom's shortest bond.", "A label such as N2 counts that element's sites, in the structure's order.", "Without a U, the gap in r²SCAN+rVV10 of a compound with moments on an open d shell can be several times too narrow."], "caution": "Some of these results are doubtful; see the notes after them.", "structure": {"cell": {"a": 6.071, "b": 8.205, "c": 8.159, "alpha": 103.33, "beta": 92.46, "gamma": 91.15}, "sites": [["N", "2i", 0.0532, 0.27, 0.1815], ["N", "2i", 0.2138, 0.6937, 0.305], ["H", "2i", 0.04, 0.4506, 0.6239], ["H", "2i", 0.0522, 0.2324, 0.5389], ["H", "2i", 0.1286, 0.3196, 0.7569], ["H", "2i", 0.1278, 0.8737, 0.1713], ["H", "2i", 0.1841, 0.9537, 0.3894], ["H", "2i", 0.2772, 0.1381, 0.935], ["H", "2i", 0.3296, 0.7691, 0.5609], ["H", "2i", 0.3239, 0.5496, 0.4711], ["H", "2i", 0.4118, 0.0911, 0.6515], ["H", "2i", 0.4497, 0.8351, 0.9734], ["H", "2i", 0.4698, 0.0466, 0.2369], ["H", "2i", 0.4682, 0.3207, 0.5827], ["Cu", "2i", 0.2972, 0.5193, 0.1], ["C", "2i", 0.0164, 0.3281, 0.6518], ["C", "2i", 0.2404, 0.8658, 0.2771], ["C", "2i", 0.3598, 0.6723, 0.4477], ["C", "2i", 0.4443, 0.1849, 0.9213], ["C", "2i", 0.4729, 0.9152, 0.2434], ["O", "2i", 0.0304, 0.3712, 0.0808], ["O", "2i", 0.0931, 0.8358, 0.82], ["O", "2i", 0.2236, 0.2867, 0.2744], ["O", "2i", 0.4382, 0.3584, 0.9247]], "relaxed_in": "r²SCAN+rVV10", "starting_structure": "a measured one from the Crystallography Open Database"}, "values": {"magnetic_order": "antiferromagnetic", "kind_of_order_is_decided_in_this_method": true, "net_moment_μB_per_formula_unit": 0.0, "site_moments_μB": {"N2": [0.06, -0.06], "Cu": [0.6, -0.6], "O1": [0.04, -0.04]}, "list_of_orders": [{"order": "the ground state's order (spins opposed in all of the Cu–Cu pairs at 2.94 Å, none at 3.92 Å, none at 7.01 Å and none at 8.16 Å)", "energy_meV_per_magnetic_atom": -26}, {"order": "spins opposed in all of the Cu–Cu pairs at 2.94 Å, none at 3.92 Å, all at 7.01 Å and all at 8.16 Å", "energy_meV_per_magnetic_atom": -26}, {"order": "spins opposed in all of the Cu–Cu pairs at 2.94 Å, none at 3.92 Å, all at 7.01 Å and none at 8.16 Å", "energy_meV_per_magnetic_atom": -26}, {"order": "spins opposed in all of the Cu–Cu pairs at 2.94 Å, none at 3.92 Å, none at 7.01 Å and all at 8.16 Å", "energy_meV_per_magnetic_atom": -26}, {"order": "parallel spins", "energy_meV_per_magnetic_atom": 0}]}, "ground_state": {"method": "r²SCAN+rVV10", "program": "dft", "energy_above_hull_meV_per_atom": 359}, "notes_on_the_results": {"notes": ["By their coarse meshes of k-points, the list's energies can be several meV off.", "Some of its opposed spins lie within one molecule or ion, so they may only be paired there, with no long-range order.", "Spins are opposed in all of the Cu–Cu pairs at 2.99 Å and in none at 3.87 Å. The spins form (1 0 −1) layers 1.9 to 3.0 Å apart, two up and two down.", "This is the lowest state found from 17 collinear starts. The list's distances and energies, per Cu, are from rougher runs with fewer k-points, on the structure relaxed from parallel spins. With the two compared states relaxed and with the full k-points, this state lies 38 meV per Cu below parallel spins. The list leaves out further states, from −25 up."]}}